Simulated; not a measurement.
{"formula": "InAlF4", "space_group": "C2/c", "property": "electronic permittivity and Born charges", "method": {"name": "HSE06 perturbation theory, with the ions held, on the structure from r²SCAN", "program": "dft", "known_error": "In our tests of HSE06 on 19 crystals without moments, the electronic permittivity was typically 2% from the measured one, and at worst 35% too low."}, "notes": ["The indices and the reflectance, at normal incidence, hold well below the gap and above the vibrations, and the polarisability is by Clausius and Mossotti's relation. A single permittivity is a mean over directions, and the single index and the reflectance follow from the mean electronic permittivity. The principal indices are listed lowest first, and the birefringence is their spread.", "Tensors have x along a and y in the plane of a and b, and a Born tensor is that of the atom at its site's listed position, with a row for each direction of the field. An element's sites are numbered in the structure's order.", "The remaining notes are on the crystal's structure and ground state.", "The gap of a halide in r²SCAN is typically 25 to 35% too narrow, by our tests."], "caution": "Some of these results are doubtful; see the notes after them.", "structure": {"cell": {"a": 13.576, "b": 4.956, "c": 5.133, "beta": 111.31}, "sites": [["In", "4e", 0, 0.2401, 0.25], ["Al", "4c", 0.25, 0.25, 0], ["F", "8f", 0.1158, 0.3527, 0.8809], ["F", "8f", 0.219, 0.0267, 0.6956]], "relaxed_in": "r²SCAN", "starting_structure": "a calculated one from the Alexandria database"}, "values": {"electronic_permittivity": 3.18, "refractive_index": 1.78, "principal_refractive_indices": [1.62, 1.82, 1.897], "birefringence": 0.277, "reflectance_below_the_gap": 0.079, "electronic_polarisability_Å3_per_formula_unit": 8.08, "electronic_permittivity_tensor": [[2.75, 0, -0.33], [0, 3.31, 0], [-0.33, 0, 3.47]], "born_charges_e": [{"site": "In", "mean": 1.95, "tensor": [[1.69, 0, -0.06], [0, 2.4, 0], [-0.07, 0, 1.74]]}, {"site": "Al", "mean": 3.22, "tensor": [[3.55, 0.1, 0.21], [-0.07, 3.02, 0.04], [0.17, 0.04, 3.09]]}, {"site": "F1", "mean": -1.42, "tensor": [[-1.51, 0.28, -0.08], [0.38, -1.54, 0.2], [-0.06, 0.17, -1.2]]}, {"site": "F2", "mean": -1.17, "tensor": [[-1.11, 0.16, 0], [0.17, -1.18, -0.38], [0.01, -0.35, -1.22]]}]}, "ground_state": {"method": "r²SCAN", "program": "dft", "energy_above_hull_meV_per_atom": 22, "magnetic_order": "none"}, "notes_on_the_results": {"notes": ["Those differ slightly, which adds to the error of any difference between the runs, and can by itself fail a check.", "The field's first k-mesh was too coarse, so HSE06's response is from a finer one.", "The structure's stability wasn't tested in HSE06. In r²SCAN a vibration at Γ is imaginary, at 37i cm⁻¹."]}, "run_times": {"this_property": ["HSE06 single point (12 atoms, 16 k-points): 7 s on 16 vCPUs (AMD EPYC).", "HSE06 DFPT permittivity and Born charges with their ground state (12 atoms, 16 k-points): 3.6 min on 16 vCPUs (AMD EPYC).", "HSE06 DFPT permittivity and Born charges with their ground state (12 atoms, 60 k-points, further k-points of its own for the field's response): 87 s on 16 vCPUs (AMD EPYC).", "Together these used 83 vCPU-minutes."]}}